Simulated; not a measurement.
{"formula": "Cs3FeBr5", "space_group": "I4/mcm", "property": "band gap", "method": {"name": "HSE06, without phonons or spin–orbit coupling", "program": "dft", "known_error": "In our tests on 44 magnetic insulators of 3d metals, HSE06 missed the measured gap, mostly an edge of absorption, by 0.7 eV on average, and was usually too wide."}, "notes": ["The least direct gap is taken within one spin.", "Excitations within a partly filled d shell can absorb light far below this gap.", "Coordinates of k are in the reciprocal axes of the conventional cell.", "The remaining notes are on the crystal's structure and ground state.", "r²SCAN+U+rVV10 can choose the wrong magnetic order, or give one to a crystal that really has none."], "caution": "The crystal's structure or ground state is in some doubt; see the notes after the results.", "structure": {"cell": {"a": 9.426, "c": 15.437}, "sites": [["Cs", "4a", 0, 0, 0.25], ["Cs", "8h", 0.157, 0.657, 0], ["Fe", "4b", 0, 0.5, 0.25], ["Br", "4c", 0, 0, 0], ["Br", "16l", 0.1467, 0.6467, 0.3457]], "relaxed_in": "r²SCAN+U+rVV10 (U = 2.5 eV on Fe)", "starting_structure": "a calculated one from the Materials Project"}, "values": {"band_gap_eV": 3.5, "gap_type": "indirect, but nearly direct", "valence_top_at": "zone-boundary point k = (0.5, 0.5, 0)", "conduction_bottom_at": "Γ", "least_direct_gap_eV": 3.51, "least_direct_gap_at": "zone-boundary point k = (0.5, 0.5, 0)", "sizes_of_the_largest_moments_within_atomic_spheres_μB": {"Fe": 3.54}}, "ground_state": {"method": "r²SCAN+U+rVV10", "program": "dft", "energy_above_hull_meV_per_atom": 10, "band_gap_eV": 2.81, "magnetic_order": "ferromagnetic", "kind_of_order_is_decided_in_this_method": false}, "notes_on_the_results": {"notes": ["Both edges belong to the minority spin.", "The remaining notes are on the crystal's structure and ground state.", "The magnetic order is undecided, since the lowest states are too close to rank with confidence.", "The gap depends on the order: in r²SCAN+U+rVV10 and on the same k-points, another state, with opposed spins and no net moment, has a gap that is 0.08 eV wider."]}, "run_times": {"this_property": ["HSE06 single point with band energies (18 atoms, 16 k-points, bands at 2 k-points, spin-polarised): 73 s on 16 vCPUs (AMD EPYC)."]}}